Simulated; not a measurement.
{"formula": "Lu6Zn23", "space_group": "Fm-3m", "property": "optical response and colour of a metal", "method": {"name": "r²SCAN", "program": "dft", "known_error": "In our tests on 21 metals, its reflectance near 633 nm missed the measured one by 4 percentage points in the median, but by 19 to 28 in copper, TiN and AuAl₂, and in an earlier test by 38 in VN."}, "notes": ["The spectrum is that of independent particles, without local fields or spin–orbit coupling. The free electrons' damping isn't calculated, but taken as 0.1 eV. The transitions between bands are smeared by 0.1 eV, and their lifetimes, which would smooth peaks and dips, are left out.", "A reflectance is a flat surface's at normal incidence, and the colour is that of its mirror reflection in daylight. They and ε are means over polarisations. The film is free-standing and has that mean ε, and the sunlight is AM1.5G. The sphere is far smaller than the wavelength, and a value for a range is a mean over photon energy.", "The lowest plasmon is taken as the first energy at which ε₁ rises through zero with an ε₂ under 2, or under 5 if that zero is sharp. The strongest peak of energy loss can lie far higher. Over 8 eV ε₁ often grazes zero, so the plasmon can be many eV wide, and another zero could have counted. Its energy hasn't been tested against measurement."], "structure": {"cell": {"a": 12.386}, "sites": [["Lu", "24e", 0.2967, 0, 0], ["Zn", "4a", 0, 0, 0], ["Zn", "24d", 0, 0.25, 0.25], ["Zn", "32f", 0.1224, 0.1224, 0.1224], ["Zn", "32f", 0.3292, 0.3292, 0.3292]], "relaxed_in": "r²SCAN", "starting_structure": "a calculated one from the Materials Project"}, "values": {"unscreened_plasma_energy_of_free_electrons_eV": 3.4, "lowest_plasmon_eV": 13.44, "interband_onset_eV": null, "reflectance_percent": {"450 nm": 60, "550 nm": 62, "633 nm": 62, "650 nm": 63}, "permittivity_at_633_nm": {"ε1": -6.1, "ε2": 25}, "interband_ε2": {"0.5 eV": 64, "0.75 eV": 50, "1 eV": 50, "1.25 eV": 45, "1.5 eV": 41, "2 eV": 24, "3 eV": 17, "5 eV": 5.7}, "plasmonic_quality_−ε1/ε2_at_633_nm": 0.24, "colour_CIELAB": {"L*": 83, "a*": -1, "b*": 1, "C*": 2}, "sunlight_absorbed_by_an_opaque_piece_percent": 36, "daylight_through_a_10_nm_film_percent": 17, "absorption_of_a_small_sphere_in_water_um2_per_um3": {"400 to 700 nm": 12, "700 to 1350 nm": 3.4}, "mean_interband_ε2_from_800_to_2500_nm": 49}, "ground_state": {"method": "r²SCAN", "program": "dft", "energy_above_hull_meV_per_atom": 9, "magnetic_order": "none"}, "notes_on_the_results": {"notes": ["The mean ε₁ first rises through zero at 0.73 eV, but with an ε₂ of 54 that is too damped to count as a plasmon. The lowest zero that is sharp, or has little loss, is the plasmon at 13.44 eV.", "The mean ε₂ of the transitions between bands is already over 1 at 0.3 eV, the lowest energy that is looked at, so no onset is given. A clear window, in which it stays under 1 just above the plasmon, is looked for only where the plasmon lies under 5 eV.", "The absorption of a small sphere of it in water has no strong, clear peak between 0.5 and 5 eV, but rises to 76 μm² per μm³ by 5 eV. The sphere's plasmon needs ε₁ near −3.5 and a small ε₂."]}, "run_times": {"this_property": ["r²SCAN single point with independent-particle optics (29 atoms, 5×5×5 k-mesh, 171 empty bands, k·p interpolation between the k-points): 24 min on 16 vCPUs (AMD EPYC)."]}}